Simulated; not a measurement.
{"formula": "Cs2NaAu2", "space_group": "C2/c", "property": "plasma frequency and Fermi velocity", "method": {"name": "r²SCAN", "program": "The DFT code and BoltzTraP2 26.3.1", "known_error": "In our tests on 28 metals, its plasma frequencies missed the measured ones by 13% in the median and were mostly too high, most of all in the magnets Fe and FeSn, at 1.7 and 2.6 times the measured."}, "notes": ["BoltzTraP2 interpolated the bands from 413 irreducible k-points. The sums over the Fermi surface are at 300 K, without spin–orbit coupling. The plasma frequency is Drude's, unscreened. All electrons are taken to have one mean free path λ, which isn't calculated. Correlations that make electrons heavier are left out."], "values": {"plasma_frequency_eV": 2.01, "rms_fermi_velocity_1e5_m_per_s": 4.28, "resistivity_times_mean_free_path_1e-16_ohm_m2": 53.1, "lowest_plasma_frequency_eV": 1.69, "highest_plasma_frequency_eV": 2.37, "resistivity_times_mean_free_path_along_best_axis_1e-16_ohm_m2": 39.8, "resistivity_times_mean_free_path_along_worst_axis_1e-16_ohm_m2": 73.2}, "structure": {"cell": {"a": 12.431, "b": 7.208, "c": 8.739, "beta": 101.81}, "sites": [["Cs", "8f", 0.1466, 0.141, 0.1345], ["Na", "4e", 0, 0.565, 0.25], ["Au", "8f", 0.1477, 0.3417, 0.5121]], "relaxed_in": "r²SCAN", "starting_structure": "a calculated one from the Alexandria database"}, "ground_state": {"method": "r²SCAN", "program": "dft", "energy_above_hull_meV_per_atom": 30, "magnetic_order": "none"}, "notes_on_the_results": {"notes": ["The plasma frequency is 2.37 eV at 15° from a, 1.93 along b and 1.69 at 15° from the normal to the ab plane, with a root mean square of 2.01. On their own k-mesh, these sums have 0.33 states per eV and atom at the Fermi level.", "The resistivity times λ is 39.8 × 10⁻¹⁶ Ω m² at 13° from a, 56.6 along b and 73.2 at 13° from the normal to the ab plane, with a harmonic mean of 53.1."]}, "run_times": {"this_property": ["r²SCAN single point with band energies, 5 runs (10 atoms, 128 k-points): from 7 s (bands at 57 k-points) to 28 s (bands at 320 k-points) on 16 vCPUs, summing to 87 s.", "BoltzTraP2, band interpolation and Boltzmann transport, 3 runs (10 atoms, 3 bands): from 2 s (160 irreducible k-points) to 3 s (413 irreducible k-points) on 4 vCPUs (AMD EPYC), summing to 8 s.", "Together these used 24 vCPU-minutes."]}}